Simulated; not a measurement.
{"material": "amorphous Ge₃₁As₁₃Te₄₄Se₁₂", "family": "selector and phase-change alloys", "design": {"base": "Te", "second": "Se", "second_percent": 12, "third": "Ge", "third_percent": 31, "fourth": "As", "fourth_percent": 13}, "nominal_atomic_percent": {"As": 13.0, "Ge": 31.0, "Se": 12.0, "Te": 44.0}, "method": "One cell of this glass, which learned potentials quenched from the melt and DFT then relaxed. One cell's values scatter about the glass's. The melts were cooled under a load, which was chosen to bring six trial glasses near their measured densities. So fast a quench leaves more disorder than a real glass has, and the composition may really crystallise or unmix. VASP then calculated the cells in r²SCAN+rVV10 at one k-point, without spin. A cell counts as relaxed if no force is over 0.15 eV/Å. A learned potential proposes how the ions follow a strain or a field, and directions in which it slides are pinned. That can leave one cell's modulus a fifth too high. The moduli are Voigt's averages, an upper bound. Neighbours are counted within 0.4 Å of the sum of their covalent radii but not across four-membered rings, and their means are over the atoms. The mean bond length averages each kind of bond's median. The formation energy is from the elements' crystals and molecules, whose runs had their own cutoff and k-meshes, with no correction. The electrons' responses are plain r²SCAN's. The spectrum is of independent electrons on a finer mesh, with the empty bands raised by HSE06's shift. Tauc's line is fitted where α is 100,000 to 400,000 per cm. The index is at 1550 nm, from that spectrum alone. The index leaves out the defects' absorption, below the Tauc gap or under 0.25 eV in r²SCAN. A nearly gapless cell's index can be a fifth from the others'.", "check_against_measurements": {"summary": "Against measurements on chalcogenide films and glasses, this method's mean error, and its root-mean-square error in a change, were: density 3% low and 4% (32 cases, and 1 with no value); Young's modulus 14% low and 20% (32 cases); index 7% high and 11% (18 cases); dielectric constant κ 4% high and 24% (8 cases, and 2 with no value); Tauc gap 22% low and 29% (27 cases). Over amorphous materials of all sorts, they were 1% high and 2% for 50 bond lengths, and 1% high and 13% for 53 coordination numbers. Between like materials the Tauc gap did no better than predicting no change. There were too few cases to judge dielectric constant κ. No formation energy or thermal conductivity was compared.", "properties": {"density": {"bar": "met", "least_change_taken_as_resolved": "10%"}, "Young's modulus": {"bar": "missed, with an error in a change of 20%, against a bar of 13% and 44% for predicting no change", "least_change_taken_as_resolved": "22%"}, "refractive index": {"bar": "missed, with an error in a change of 11%, against a bar of 3.5% and 22% for predicting no change", "least_change_taken_as_resolved": "13%"}, "mean bond length": {"bar": "missed, with an error in a change of 2.7% among films, against a bar of 2% and 22% for predicting no change", "least_change_taken_as_resolved": "4%"}, "mean coordination number": {"bar": "missed, with an error in a change of 13% (15% among films), against a bar of 10% and 69% for predicting no change", "least_change_taken_as_resolved": "17%"}}, "failed": {"Tauc gap, between like materials": "an error in a change of 29%, against a bar of 9% and 24% for predicting no change"}}, "atoms_in_the_cell": {"As": 14, "Ge": 32, "Se": 12, "Te": 45}, "density_g_per_cm3": 5.18, "youngs_modulus_gpa": 21.928, "mean_coordination": 2.757, "mean_bond_length_angstrom": 2.589, "formation_energy_ev_per_atom": 0.029, "static_dielectric_constant": 19.339, "refractive_index": 4.07, "tauc_gap_ev": 0.681, "bulk_modulus_gpa": 18.103, "shear_modulus_gpa": 8.446, "electronic_dielectric_constant": 13.482, "hse06_gap_between_levels_at_gamma_ev": 0.726, "failures": [], "structure_from_the_learned_potential": {"cubic_cell_side_angstrom": 14.69, "positions_angstrom": {"As": [[1.083, 0.598, 9.809], [10.733, 1.417, 4.28], [1.985, 10.025, 6.436], [9.054, 8.353, 13.944], [2.759, 5.965, 8.758], [1.404, 7.944, 5.154], [13.028, 1.532, 12.994], [7.419, 2.782, 7.492], [5.046, 8.905, 3.917], [11.699, 8.853, 6.441], [9.408, 1.802, 13.4], [11.963, 2.078, 2.246], [7.731, 5.264, 13.224], [2.196, 11.358, 4.333]], "Ge": [[3.322, 1.94, 3.15], [11.304, 4.917, 12.563], [7.792, 6.054, 5.564], [4.215, 3.93, 9.402], [2.685, 9.119, 3.398], [4.941, 1.151, 10.791], [5.837, 1.162, 6.254], [5.414, 5.157, 6.062], [10.843, 9.86, 0.173], [12.71, 10.844, 12.028], [6.503, 5.888, 1.545], [0.548, 11.096, 12.543], [12.411, 1.888, 6.013], [14.601, 11.101, 3.557], [9.357, 0.152, 0.669], [8.085, 9.616, 6.983], [0.972, 2.874, 4.625], [4.337, 9.26, 6.281], [14.446, 7.091, 8.896], [10.99, 13.673, 3.659], [0.1, 1.491, 6.565], [9.066, 0.977, 7.878], [1.639, 10.477, 0.089], [9.231, 11.833, 3.908], [12.631, 7.12, 12.564], [6.277, 14.128, 1.969], [14.016, 14.481, 11.415], [0.584, 3.159, 0.983], [5.659, 12.584, 10.596], [5.522, 9.209, 14.344], [10.483, 7.151, 7.834], [12.378, 4.432, 2.902]], "Se": [[9.698, 5.214, 6.71], [0.044, 11.835, 1.302], [11.315, 11.864, 13.657], [13.986, 5.145, 1.293], [8.239, 8.357, 4.97], [0.566, 2.333, 13.438], [11.306, 1.78, 8.12], [0.572, 13.412, 13.164], [9.284, 5.38, 11.351], [11.499, 13.907, 1.301], [3.334, 2.81, 11.354], [12.335, 3.131, 11.34]], "Te": [[4.678, 6.315, 3.656], [4.002, 13.998, 5.224], [13.281, 4.416, 5.398], [11.14, 8.836, 11.296], [7.409, 8.492, 1.472], [6.933, 2.718, 13.504], [5.937, 12.529, 4.005], [12.165, 5.708, 9.166], [10.748, 6.496, 2.676], [6.771, 3.002, 9.973], [5.943, 11.087, 7.177], [8.144, 14.042, 6.136], [4.157, 11.331, 0.411], [4.929, 7.361, 8.02], [8.869, 0.118, 10.381], [1.88, 8.078, 1.115], [13.856, 8.612, 3.983], [5.568, 14.215, 12.671], [7.834, 12.698, 0.421], [5.825, 6.245, 11.618], [3.452, 2.26, 7.385], [10.985, 10.137, 2.745], [10.274, 3.904, 0.085], [0.467, 13.864, 7.675], [14.522, 1.261, 2.699], [7.99, 1.329, 2.544], [8.393, 8.182, 9.097], [2.368, 4.876, 6.423], [8.223, 12.201, 9.976], [4.14, 7.067, 13.684], [13.46, 9.553, 8.211], [4.489, 14.222, 8.814], [0.305, 7.136, 11.544], [4.38, 10.28, 10.93], [13.283, 12.98, 4.822], [12.655, 12.616, 10.123], [2.985, 3.95, 1.312], [5.659, 2.933, 4.134], [4.032, 0.314, 1.085], [1.808, 11.01, 10.214], [0.0, 2.802, 8.851], [7.379, 9.915, 12.634], [8.501, 4.914, 3.245], [12.942, 8.292, 0.191], [10.169, 11.188, 6.568]]}}, "structure_relaxed_by_dft": {"cubic_cell_side_angstrom": 14.776, "positions_angstrom": {"As": [[1.19, 0.583, 9.899], [10.843, 1.527, 4.463], [1.84, 9.731, 6.555], [9.309, 8.541, 13.696], [2.957, 5.912, 8.955], [1.067, 7.897, 5.04], [13.078, 1.671, 13.03], [7.44, 2.668, 7.428], [5.03, 8.732, 4.023], [11.639, 8.903, 6.39], [9.725, 1.813, 13.446], [12.113, 2.221, 2.458], [7.898, 5.181, 13.382], [2.249, 11.252, 4.589]], "Ge": [[3.37, 1.841, 3.059], [11.392, 5.0, 12.516], [7.702, 5.984, 5.624], [4.063, 3.665, 9.292], [2.642, 9.038, 3.486], [4.946, 0.951, 10.813], [5.809, 1.088, 6.233], [5.255, 4.964, 5.958], [10.871, 10.073, 0.13], [12.818, 11.012, 12.142], [6.516, 5.851, 1.468], [0.561, 11.323, 12.719], [12.461, 1.996, 6.248], [0.014, 11.353, 3.616], [9.66, 0.186, 0.634], [8.007, 9.639, 6.928], [0.986, 3.226, 4.867], [4.251, 8.948, 6.395], [14.422, 7.318, 8.867], [11.152, 13.899, 3.703], [0.094, 1.638, 6.678], [9.03, 0.847, 7.977], [1.754, 10.722, 0.14], [9.294, 12.123, 3.818], [12.664, 7.226, 12.63], [6.529, 14.179, 1.876], [14.132, 14.683, 11.475], [0.566, 3.28, 1.106], [5.656, 12.468, 10.567], [5.579, 9.131, 14.469], [10.441, 7.234, 7.828], [12.509, 4.552, 3.138]], "Se": [[9.633, 5.212, 6.855], [0.342, 12.215, 1.42], [11.412, 12.072, 13.721], [14.175, 5.316, 1.598], [8.288, 8.282, 5.004], [0.493, 2.528, 13.615], [11.274, 1.636, 8.279], [0.555, 13.654, 13.292], [9.295, 5.359, 11.38], [11.802, 14.145, 1.38], [3.337, 2.642, 11.347], [12.519, 3.257, 11.313]], "Te": [[4.576, 6.204, 3.541], [4.086, 13.976, 5.1], [13.394, 4.558, 5.629], [11.087, 8.996, 11.443], [7.401, 8.416, 1.465], [7.195, 2.612, 13.563], [6.14, 12.571, 3.927], [12.149, 5.89, 9.238], [10.763, 6.469, 2.831], [6.619, 2.98, 9.865], [5.787, 11.002, 7.061], [8.132, 13.996, 6.171], [4.327, 11.347, 0.433], [5.152, 7.2, 8.194], [8.804, 14.752, 10.48], [1.816, 8.284, 1.083], [13.769, 8.987, 3.823], [5.37, 14.018, 12.674], [8.139, 12.867, 0.252], [5.891, 6.101, 11.896], [3.49, 2.029, 7.3], [10.808, 10.197, 2.704], [10.594, 3.929, 0.021], [0.507, 14.044, 7.68], [14.653, 1.431, 2.875], [8.243, 1.275, 2.512], [8.428, 8.345, 9.136], [2.232, 5.355, 6.573], [8.27, 12.123, 10.052], [4.132, 7.008, 13.849], [13.259, 9.759, 8.27], [4.581, 14.126, 8.792], [0.213, 7.43, 11.55], [4.264, 10.218, 10.888], [13.421, 13.187, 4.915], [12.819, 12.773, 10.197], [3.049, 3.839, 1.183], [5.73, 2.805, 4.082], [4.304, 0.365, 0.987], [1.741, 11.223, 10.342], [0.325, 2.897, 8.994], [7.308, 9.94, 12.682], [8.494, 4.906, 3.267], [12.93, 8.428, 0.173], [10.109, 11.228, 6.453]]}}, "run_times": ["melt and quench on a learned NEP in LAMMPS, and an anneal on PET-MAD-S 1.6, 6 runs (97 to 103 atoms): 847 to 1,373 s each on 4 vCPUs (AMD EPYC).", "r²SCAN+rVV10 relaxation in VASP, 6 runs (97 to 103 atoms): 713 to 1,306 s each on 16 vCPUs (AMD EPYC, Intel Xeon).", "r²SCAN response to a field in VASP, 2 runs (97 to 103 atoms): 3,116 to 3,178 s each on 16 vCPUs (AMD EPYC).", "r²SCAN+rVV10 force constants in VASP, 2 runs (97 to 103 atoms): 702 s each on 16 vCPUs (AMD EPYC, Intel Xeon).", "r²SCAN+rVV10 elastic constants in VASP, 6 runs (97 to 103 atoms): 858 to 1,418 s each on 16 vCPUs (AMD EPYC, Intel Xeon).", "HSE06 levels in VASP, 4 runs (97 to 103 atoms): 151 to 616 s each on 16 vCPUs (AMD EPYC).", "r²SCAN optical spectrum in VASP, 4 runs (97 to 103 atoms): 539 to 1,023 s each on 16 vCPUs (AMD EPYC, Intel Xeon).", "r²SCAN response to a field in VASP, with no result, 2 runs: 78 to 116 s each on 16 vCPUs (AMD EPYC)."]}